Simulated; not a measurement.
{"formula": "Cs3MnZr7Cl20", "space_group": "R-3c", "property": "band gap under pressure", "method": {"name": "r²SCAN+rVV10, from cells of slightly less and more volume with the shape and atoms relaxed, at 0 K", "program": "dft", "known_error": "In our tests of r²SCAN on nine mostly stiff crystals without moments, the gap's dE/d ln V was on average 1.0 eV from the measured one and its dE/dP 7 meV per GPa, though a soft crystal's error per GPa can be many times that."}, "notes": ["The remaining notes are on the crystal's structure and ground state.", "The gap of a halide in r²SCAN+rVV10 is typically 25 to 35% too narrow, by our tests."], "caution": "Some of these results are doubtful; see the notes after them.", "values": {"gap_slope_with_pressure_meV_per_GPa": 15.4, "gap_slope_with_log_volume_eV": -0.33, "least_direct_gap_slope_with_log_volume_eV": -0.33, "hydrostatic_bulk_modulus_GPa": 21.7}, "structure": {"cell": {"a": 12.791, "c": 35.066}, "sites": [["Cs", "18d", 0.5, 0, 0], ["Mn", "6b", 0, 0, 0], ["Zr", "6a", 0, 0, 0.25], ["Zr", "36f", 0.0032, 0.1547, 0.0399], ["Cl", "12c", 0, 0, 0.1798], ["Cl", "18e", 0.1856, 0, 0.25], ["Cl", "18e", 0.6611, 0, 0.25], ["Cl", "36f", 0.0033, 0.1648, 0.9149], ["Cl", "36f", 0.0044, 0.4973, 0.1667]], "relaxed_in": "r²SCAN+rVV10", "starting_structure": "a calculated one from the Materials Project"}, "ground_state": {"method": "r²SCAN+rVV10", "program": "dft", "energy_above_hull_meV_per_atom": 3, "band_gap_eV": 1.39, "magnetic_order": "none"}, "notes_on_the_results": {"notes": ["With 2% less and more volume (steps of 0.02 in ln V), and the shape and atoms relaxed, the pressure changes by +0.47 and −0.40 GPa, which is a bulk modulus of 21.7 GPa. Each 1% of volume changes a by 0.36% and c by 0.27%.", "The r²SCAN+rVV10 gap changes by +5 meV when squeezed and by −8 meV when stretched, so dE/d ln V is −0.33 eV and dE/dP is 15.4 meV per GPa.", "The gap stays direct, so the least direct gap has nearly the same slope.", "A slope of under 1 eV in the volume is within the method's error, so even its sign is unsure."]}, "run_times": {"this_property": ["r²SCAN+rVV10 relaxation in a fixed cell, 7 runs (62 atoms, 3×3×3 k-mesh): from 35 s (1 step) to 97 s (6 steps) on 16 vCPUs (Intel Xeon), summing to 7.5 min.", "r²SCAN+rVV10 single point with band energies, 3 runs (62 atoms, bands at 8 k-points): from 19 s (9 k-points) to 28 s (2×2×2 k-mesh) on 16 vCPUs (Intel Xeon), summing to 72 s.", "Together these used 2.3 vCPU-hours."]}}